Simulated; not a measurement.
{"material": "Pbam Ti₉Se₂(010) on Fm-3m Al(111)", "family": "joints between two conductors", "design": {"substrate": "Al", "film": "Ti9Se2", "fit": 1}, "method": "One abrupt interface between two stoichiometric slabs in vacuum, at 0 K, with the film strained to the substrate. Indices are on the axes of each space group's standard setting. Each crystal was relaxed beforehand in r²SCAN+rVV10 in VASP. The learned potential PET-MAD ranked its faces and endings, and with D3 chose the arrangement, and but for magnetic metals and some other magnets set the film's thinning and inner displacements and each slab's far face, which DFT holds as they are. r²SCAN+rVV10 in our DFT code (PAW, 480 eV, dipole correction) relaxed up to 6 Å on each side of the interface, and the same atoms of each slab alone, for up to three pairs of endings. The values are those of the pair with the highest work of separation less the cost of its two cuts, which is the potential's less what the bare slabs gain in DFT.", "check_against_measurements": {"summary": "The works were compared with published values for 30 pairs. The 6 pairs of solid elements, whose values rest on estimated surface energies, were 0.27 J/m² off (root mean square), but the 24 of a metal on a carbide, nitride or boride, mostly measured as liquid drops and then raised by 28% (the median by which the solid metals' calculated surface energies exceed their liquids' measured surface tensions), were 1.3 J/m² too high on average, and their differences hardly beat predicting none (1.15 against 1.26 J/m²). The work functions of 41 faces, nearly all of elements, were 0.31 eV off, and 0.11 eV too low on average. Works between other compounds, and the distance, are unchecked. About a fifth of the library was added after this comparison: most of its magnets, ordered alloys and semimetals, every crystal of over 24 atoms, and those with Pr, Nd or a noble gas.", "properties": {"work of separation": {"bar": "missed, with an error in a change of 1.18 J/m², against a bar of 0.45 and 1.44 for predicting no change", "least_change_taken_as_resolved": "1.45 J/m²"}, "contact potential": {"bar": "missed, with an error in a change of 0.41 eV, against a bar of 0.30 and 0.82 for predicting no change", "least_change_taken_as_resolved": "0.45 eV"}}}, "warnings": ["Nothing tests how far the two crystals would react in time, or whether this interface could be grown. Other faces, endings or oxygen contents can give very different values."], "substrate": {"formula": "Al", "space_group": "Fm-3m", "lattice_lengths_A": [3.978, 3.978, 3.978], "face": "(111)", "cells_in_the_ending": 1, "outer_planes_before_relaxing": "Al, Al at 2.3 Å", "bare_work_function_eV": 4.12}, "film": {"formula": "Ti9Se2", "space_group": "Pbam", "lattice_lengths_A": [6.796, 15.381, 3.469], "face": "(010)", "cells_in_the_ending": 1, "outer_planes_before_relaxing": "TiSe, Ti at 1.1 Å, Ti at 2.0 Å, Ti at 2.4 Å", "on_the_relaxed_bare_face": "each element's outermost atom lies at a depth of 0.0 Å for Se and 0.1 Å for Ti", "note": "The lattice lengths are the unstrained crystal's, and the bare levels the strained film's.", "bare_work_function_eV": 4.0}, "fit": "3 cells of Ti₉Se₂(010) on 10 of Al(111), with [101] along [2-31], in 68.5 Å² and 126 atoms; the film is strained by +0.6% and −3.7% in the plane and +1.8% along its normal", "values": {"work_of_separation_J_per_m2": 2.1, "shortest_distance_across_A": 2.69, "contact_potential_eV": -0.12}, "standard_errors": {}, "definitions": {"work_of_separation_J_per_m2": "The energy to part the interface into two relaxed slabs, with the film still strained.", "shortest_distance_across_A": "The shortest distance between an atom of the substrate and one of the film.", "contact_potential_eV": "The film's work function less the substrate's, on the bare faces that join."}, "search": ["the learned potential PET-MAD, with D3's dispersion, relaxed 32 placings, and has a work of separation of 2.33 J/m² for this one", "Ti₉Se₂ ends, before relaxing and in one cell of its face, in TiSe, Ti at 1.1 Å, Ti at 2.0 Å, Ti at 2.4 Å"], "other_endings": [], "bonding": "shortest distance across 2.69 Å (Ti–Al, the film's atom first); contacts within 1.17 times their covalent radii and 0.7 Å of both atoms' shortest: Ti–Al 26.3 per nm² at 2.69–3.29 Å, Se–Al 2.9 per nm² at 2.69–2.73 Å", "structure": {"cell_A": [[-1.406, 7.308, 0.0], [-8.438, -4.872, 0.0], [0.0, 0.0, 40.96]], "symbols": "Al Al Al Al Al Al Al Al Al Al Al Al Al Al Al Al Al Al Al Al Al Al Al Al Al Al Al Al Al Al Al Al Al Al Al Al Al Al Al Al Al Al Al Al Al Al Al Al Al Al Al Al Al Al Al Al Al Al Al Al Ti Se Ti Ti Ti Ti Ti Ti Ti Se Ti Ti Se Ti Ti Ti Ti Ti Ti Ti Se Ti Ti Se Ti Ti Ti Ti Ti Ti Ti Se Ti Ti Se Ti Ti Ti Ti Ti Ti Ti Se Ti Ti Se Ti Ti Ti Ti Ti Ti Ti Se Ti Ti Se Ti Ti Ti Ti Ti Ti Ti Se Ti", "substrate_atoms": 60, "positions_from_the_learned_potential_A": [[-5.63, -1.63, 6.67], [-7.03, -0.82, 8.98], [-7.03, -2.44, 11.28], [-5.63, -1.62, 13.58], [-7.01, -0.77, 15.84], [-7.06, -2.32, 18.11], [-7.03, 0.8, 6.67], [-8.44, 1.62, 8.98], [-8.44, 0.0, 11.28], [-7.03, 0.81, 13.58], [-8.42, 1.68, 15.97], [-8.57, 0.09, 18.12], [-4.22, 5.67, 6.67], [-4.22, -0.82, 8.98], [-5.63, 4.87, 11.28], [-2.81, -1.62, 13.58], [-4.2, -0.79, 15.85], [-5.64, 4.85, 18.02], [-4.22, 0.8, 6.67], [-5.62, 1.62, 8.98], [-5.63, -0.0, 11.28], [-4.22, 0.81, 13.58], [-5.64, 1.63, 15.92], [-5.5, 0.05, 18.25], [-5.63, 3.24, 6.67], [-7.03, 4.06, 8.98], [-7.03, 2.44, 11.28], [-5.63, 3.25, 13.58], [-5.66, -3.25, 15.88], [-6.95, 2.34, 18.52], [-1.41, 0.8, 6.67], [-2.81, 1.62, 8.98], [-2.81, -0.0, 11.28], [-1.41, 0.81, 13.58], [-2.82, 1.6, 15.87], [-2.67, -0.06, 18.31], [-2.81, 3.24, 6.67], [-4.22, 4.06, 8.98], [-4.22, 2.44, 11.28], [-2.81, 3.25, 13.58], [-4.25, 4.04, 15.78], [-4.17, 2.44, 18.12], [-8.44, 3.24, 6.67], [-8.44, -3.25, 8.98], [-8.44, -4.87, 11.28], [-8.44, 3.25, 13.58], [-8.44, -3.26, 15.89], [-8.37, -4.73, 18.48], [-8.44, -1.63, 6.67], [-1.4, 4.06, 8.98], [-1.41, 2.44, 11.28], [-8.44, -1.62, 13.58], [-1.36, 4.06, 15.8], [-1.44, 2.39, 18.12], [-1.41, 5.67, 6.67], [-2.81, 6.49, 8.98], [-2.81, 4.87, 11.28], [-1.41, 5.68, 13.58], [-1.39, -0.77, 15.86], [-2.82, 4.81, 17.89], [-8.3, -3.57, 34.2], [-8.58, 1.41, 34.29], [-0.9, 3.78, 33.42], [-7.09, 0.46, 32.41], [-1.58, 1.38, 32.13], [-7.85, -2.04, 31.28], [-8.94, 0.2, 30.3], [-0.14, 0.3, 30.01], [-1.22, 2.67, 29.03], [-1.93, 0.16, 28.18], [-7.41, -0.57, 27.95], [-8.34, -3.81, 26.72], [-0.99, 3.41, 26.49], [-8.72, 1.04, 25.63], [-7.63, -1.3, 24.72], [-1.48, 1.82, 24.39], [-1.77, 7.08, 23.15], [-9.03, -0.02, 22.77], [-8.03, -2.62, 22.37], [-1.72, 0.83, 20.78], [-1.0, 3.35, 20.59], [-7.24, -0.11, 20.43], [-3.15, 2.12, 34.2], [-2.02, -0.22, 34.29], [-4.18, 4.59, 33.42], [-1.94, 6.14, 32.41], [-4.86, 2.19, 32.13], [-2.69, 3.64, 31.28], [-3.78, 5.88, 30.3], [-3.42, 1.12, 30.01], [-4.5, 3.48, 29.03], [-5.21, 0.97, 28.18], [-2.25, 5.12, 27.95], [-3.19, 1.87, 26.72], [-4.27, 4.22, 26.49], [-2.16, -0.58, 25.63], [-2.47, 4.39, 24.71], [-4.68, 2.61, 24.39], [-3.6, 0.54, 23.06], [-3.89, 5.58, 22.78], [-2.82, 3.03, 22.33], [-5.06, 1.59, 20.72], [-4.28, 4.1, 20.59], [-2.17, 5.62, 20.4], [-6.43, 2.93, 34.2], [-5.3, 0.59, 34.29], [-6.06, -1.9, 33.42], [-3.81, -0.35, 32.41], [-8.14, 3.0, 32.13], [-5.97, 4.45, 31.28], [-5.66, -0.62, 30.3], [-6.7, 1.93, 30.01], [-6.38, -3.01, 29.03], [-8.49, 1.78, 28.18], [-4.12, -1.38, 27.95], [-6.47, 2.68, 26.72], [-6.15, -2.28, 26.49], [-5.44, 0.23, 25.63], [-4.35, -2.13, 24.72], [-8.0, 3.41, 24.37], [-6.8, 1.34, 23.13], [-5.77, -0.94, 22.79], [-6.09, 3.81, 22.34], [-8.38, 2.38, 20.99], [-6.2, -2.44, 20.64], [-4.06, -0.97, 20.45]], "relaxed_positions_A": [[-5.63, -1.63, 6.67], [-7.03, -0.82, 8.98], [-7.03, -2.44, 11.28], [-5.63, -1.62, 13.58], [-7.01, -0.8, 15.9], [-7.05, -2.38, 18.22], [-7.03, 0.8, 6.67], [-8.44, 1.62, 8.98], [-8.44, 0.0, 11.28], [-7.03, 0.81, 13.58], [-8.43, 1.66, 16.04], [-8.53, 0.07, 18.22], [-4.22, 5.67, 6.67], [-4.22, -0.82, 8.98], [-5.63, 4.87, 11.28], [-2.81, -1.62, 13.58], [-4.21, -0.79, 15.91], [-5.62, 4.88, 18.1], [-4.22, 0.8, 6.67], [-5.62, 1.62, 8.98], [-5.63, 0.0, 11.28], [-4.22, 0.81, 13.58], [-5.65, 1.63, 16.0], [-5.54, 0.02, 18.35], [-5.63, 3.24, 6.67], [-7.03, 4.06, 8.98], [-7.03, 2.44, 11.28], [-5.63, 3.25, 13.58], [-5.64, -3.25, 15.93], [-6.94, 2.36, 18.5], [-1.41, 0.8, 6.67], [-2.81, 1.62, 8.98], [-2.81, 0.0, 11.28], [-1.41, 0.81, 13.58], [-2.82, 1.61, 15.93], [-2.7, -0.04, 18.36], [-2.81, 3.24, 6.67], [-4.22, 4.06, 8.98], [-4.22, 2.44, 11.28], [-2.81, 3.25, 13.58], [-4.24, 4.05, 15.85], [-4.15, 2.41, 18.21], [-8.44, 3.24, 6.67], [-8.44, -3.25, 8.98], [-8.44, -4.87, 11.28], [-8.44, 3.25, 13.58], [-8.43, -3.25, 15.95], [-8.4, -4.8, 18.48], [-8.44, -1.63, 6.67], [-1.4, 4.06, 8.98], [-1.41, 2.44, 11.28], [-8.44, -1.62, 13.58], [-1.37, 4.05, 15.87], [-1.42, 2.39, 18.19], [-1.41, 5.67, 6.67], [-2.81, 6.49, 8.98], [-2.81, 4.87, 11.28], [-1.41, 5.68, 13.58], [-1.39, -0.77, 15.93], [-2.8, 4.81, 18.0], [-8.34, -3.64, 34.3], [-8.62, 1.33, 34.4], [-0.94, 3.71, 33.53], [-7.13, 0.38, 32.52], [-1.62, 1.3, 32.23], [-7.89, -2.12, 31.39], [-8.98, 0.12, 30.41], [-0.18, 0.23, 30.12], [-1.26, 2.59, 29.14], [-1.97, 0.08, 28.29], [-7.45, -0.64, 28.06], [-8.38, -3.89, 26.82], [-1.03, 3.33, 26.59], [-8.76, 0.97, 25.74], [-7.66, -1.34, 24.81], [-1.48, 1.72, 24.47], [-1.7, 7.04, 23.21], [-9.04, -0.05, 22.89], [-8.03, -2.68, 22.48], [-1.74, 0.79, 20.88], [-1.01, 3.3, 20.73], [-7.26, -0.11, 20.59], [-3.19, 2.04, 34.3], [-2.06, -0.29, 34.4], [-4.22, 4.52, 33.53], [-1.98, 6.07, 32.52], [-4.9, 2.12, 32.23], [-2.73, 3.56, 31.39], [-3.82, 5.8, 30.41], [-3.46, 1.04, 30.12], [-4.54, 3.4, 29.14], [-5.25, 0.89, 28.29], [-2.29, 5.04, 28.06], [-3.23, 1.79, 26.82], [-4.31, 4.14, 26.59], [-2.2, -0.66, 25.74], [-2.51, 4.33, 24.8], [-4.74, 2.53, 24.47], [-3.58, 0.54, 23.17], [-3.89, 5.63, 22.89], [-2.85, 3.0, 22.45], [-5.06, 1.59, 20.84], [-4.27, 4.11, 20.7], [-2.12, 5.6, 20.52], [-6.47, 2.85, 34.3], [-5.34, 0.52, 34.4], [-6.1, -1.98, 33.53], [-3.85, -0.43, 32.52], [-8.18, 2.93, 32.23], [-6.01, 4.38, 31.39], [-5.7, -0.69, 30.41], [-6.74, 1.85, 30.12], [-6.42, -3.09, 29.14], [-8.53, 1.71, 28.29], [-4.16, -1.45, 28.06], [-6.51, 2.61, 26.82], [-6.19, -2.35, 26.59], [-5.48, 0.16, 25.74], [-4.38, -2.17, 24.8], [-8.03, 3.35, 24.46], [-6.85, 1.34, 23.22], [-5.76, -0.88, 22.91], [-6.09, 3.78, 22.44], [-8.35, 2.38, 20.99], [-6.18, -2.42, 20.77], [-4.03, -0.93, 20.58]], "largest_force_eV_per_A": 0.067}, "run_times": ["structure search with the learned potential PET-MAD and D3 (126 atoms): 215 s on 16 vCPUs (AMD EPYC).", "r²SCAN+rVV10 relaxation of a slab in our DFT code, 3 runs (60 to 126 atoms): 21 to 306 s each on 16 vCPUs (AMD EPYC, Intel Xeon).", "r²SCAN+rVV10 single point of a slab in our DFT code, 3 runs (60 to 126 atoms): 19 to 359 s each on 16 vCPUs (AMD EPYC, Intel Xeon)."]}